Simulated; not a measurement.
{"property": "core-level binding energies and their shifts (XPS)", "surface": "hydroxylated β-Ga₂O₃(010), with 5.8 terminal OH and 5.8 bridging OH per nm²", "species": "What this step leaves on the surface.", "step": "Co-reactant's ligand exchange, on hydroxylated β-Ga₂O₃(010), with 5.8 terminal OH and 5.8 bridging OH per nm²: first ZnEt₂ binds at O–H and loses Et as C₂H₆; and in this step H₂O replaces the grafted group's Et with OH, releasing C₂H₆", "equation": "O–ZnEt* + H₂O → O–Zn(OH)* + C₂H₆", "notation": "A star marks what is bound to the surface. The atoms before a grafted atom count the surface's hydrogens that its ligands have taken, and it may be bonded to more. Et is ethyl.", "molecules": ["ZnEt₂, diethylzinc (DEZ)", "H₂O, water", "C₂H₆, ethane"], "structure_from": "r²SCAN+rVV10 in our DFT code relaxed it, after a search with a learned potential. In that functional the step's energy is -1.26 eV, where a negative one is downhill. That doesn't show that the step occurs, and the product may have lower forms.", "series": ["Core levels after a step on several surfaces: first ZnEt₂ binds at X–H and loses Et as C₂H₆; and in this step H₂O replaces the grafted group's Et with OH, releasing C₂H₆, changing the surface", "Core levels after a step on hydroxylated β-Ga₂O₃(010), with 5.8 terminal OH and 5.8 bridging OH per nm²: first ZnL₂ binds at O–H and loses L as HL; and in this step H₂O replaces the grafted group's L with OH, releasing HL, changing the ligand L"], "slab": "The slab was cut from the bulk crystal, with 6 planes, of which the lowest 2 are held. Water was split on it, at places that were sought with the learned potential PET-MAD and ranked in r²SCAN+rVV10. Its back has the same ending, which is held too. Here its cell has 89 O, 48 Ga, 32 H and Zn in all, on 1.37 nm², which makes 0.73 of the added species per nm². The clean face is metastable, as a rearranged form of a slab of 168 atoms lies about 0.9 eV lower in r²SCAN+rVV10.", "definition": "A binding energy is the energy that takes one electron out of that atom's core shell, with the other electrons relaxed and the nuclei held, as in the main line of an X-ray photoelectron spectrum (XPS). It counts from the clean face's vacuum level, with the substrate's own lines held where they are on the clean face, as spectra are aligned in practice. A measured spectrum counts from the sample's Fermi level, and so lies several eV lower, so it's the distances between the lines here, the substrate's included, that compare with one. A shift is this line less the other, so that a positive one is a higher binding energy. Its initial-state part is the change in the depth of the shell's Kohn–Sham level without a hole, and its final-state part is the rest, which is negative where the hole is better screened. Satellites, multiplets and vibrations are left out.", "method": "Plane-wave PAW DFT in VASP 6.6.1, in r²SCAN, HSE06 and PBEsol, all on that one structure, with a cutoff of 450 eV, real-space projectors, Gaussian smearing of 0.05 eV, the Γ point, and the Coulomb kernel cut off across the vacuum. The PAW files are O, Ga_d, H and Zn. Each energy is the difference of two self-consistent total energies, with and without the hole (ΔSCF). The hole is spherical and has no spin, and the rest of the core is frozen. The runs have no spin. The electron leaves the slab. Our own classical correction turns the thin slab, with a hole in every cell, into a thick solid with one hole. It treats the hole as a charge in a layered dielectric (after Komsa and Pasquarello, Phys. Rev. Lett. 110, 095505, 2013), whose permittivity is the slab's own answer to a field in r²SCAN. With a hole the bands' fillings are held, with few or no empty bands, so VASP's warnings of too few bands and of their order are expected. The energy is minimised until a step gains under 3 meV, or for at most 16 steps (twice, if those still gain over 30), in PBEsol from the ground state's orbitals, and then in each other functional from the last one's. That aims at the state which grows out of the ground state, though where the hole pulls an empty level down, electrons can drift into it. Charges are Bader's, from critic2, and count the hole's own. They're only a rough guide to a shift, since a hole makes its atom's basin swell, and the border between two atoms of one element moves easily. So a species' gain of Bader electrons overstates what the hole draws from the slab, most of all where its atom is bonded to the surface. A bond here is a distance within about 0.4 Å of the sum of two covalent radii.", "scale": "The calculation gives only differences, so each functional is made to match one measured line of each element, which no shift depends on: Zn 2p3/2 at 1021.8 eV from the Fermi level in zinc (as given by the X-Ray Data Booklet), with HSE06 made to match r²SCAN on ZnMe2 gas instead; O 1s at 539.9 eV in H2O gas (as given by Ozaki et al., 2016); Ga 2p3/2 at 1116.4 eV from the Fermi level in gallium (as given by the X-Ray Data Booklet), with HSE06 made to match r²SCAN on GaMe3 gas instead. ", "known_errors": "Our lab check was on OH, water and small molecules on oxides, half of them on TiO₂. r²SCAN missed 14 measured shifts between two lines of one element in one sample by 0.30 eV on average, or 11% of their mean size (HSE06 by 0.31 eV and PBEsol by 0.29 eV), and by 1.1 at most, and had the right sign in 14 of the 14 of 0.2 eV or more. It missed 4 distances between lines of unlike elements by 0.34 eV on average, or 0.16% (HSE06 by 0.26 eV and PBEsol by 0.53 eV), and by 0.5 at most. That met our own marks. It had no case like this one, with such a species on this sort of substrate, so these values' errors may be larger. The scale of Zn and Ga is set in a metallic crystal, and carries over to other materials less well. On such scales r²SCAN's binding energies of gases were off from measurements by -0.1 to +0.1 eV for Sn, -1.2 to -0.3 eV for Ti, -1.1 to -0.3 eV for Cr, +0.3 to +0.4 eV for Fe and +0.2 to +0.9 eV for Co (at most 0.3%), and no other element was tested. A distance between such a line and another element's has that error too, and shifts between like compounds should be surer. On the molecules by which we chose the PAW files, r²SCAN's shifts differed on average from those of all-electron PySCF, whose whole core relaxes, by 0.14 eV for Zn (6%; 3 molecules; 0.29 eV in the final-state part alone), 0.03 eV for O (2%; 8 molecules; 0.05 eV in the final-state part alone) and 0.04 eV for Ga (2%; 4 molecules; 0.29 eV in the final-state part alone). In tests on a few insulators and semiconductors, a line moved by 0.03 eV on average and 0.16 at most with the holes twice as far apart, at the same coverage (21 holes, in PBEsol); by 0.03 eV on average and 0.10 at most with a thicker slab (9 holes, in PBEsol); by 0.01 eV on average and 0.08 at most with a finer k-mesh (15 holes, in PBEsol); by 0.03 eV on average and 0.13 at most with a cutoff of 600 eV and exact projectors (9 holes, in r²SCAN). Between our thin slabs of one compound, the distance of the substrate's own lines from each other varies by up to about 0.4 eV (0.7 in SrTiO₃). No shift of a surface species from a free molecule was checked against measurements, and such a one also has the error of the face's vacuum level. The lines are for this coverage, and include the field of the species in the other cells. In three PBEsol tests outside metals, a quarter of the coverage moved a line by 0.14 to 0.37 eV, or 14 to 27% of the species' change to the vacuum level. A line also depends on its structure: bonds 0.02 Å shorter moved one molecule's Hf 4f by 0.22 eV.", "substrate": {"about": "Its own lines are of a hole on one atom near the clean slab's middle, which is only 6 Å under its outermost atoms, moved by their initial-state shifts to the mean of that element's atoms there.", "binding_energy_eV": {"Ga 2p3/2": {"r²SCAN": 1122.49, "HSE06": 1122.66, "PBEsol": 1122.23}, "O 1s": {"r²SCAN": 535.74, "HSE06": 535.76, "PBEsol": 535.77}}, "standard_deviation_of_those_atoms'_levels_in_r²SCAN_eV": {"Ga": 0.1, "O": 0.19}, "electronic_permittivity_in_the_slab's_middle_in_r²SCAN": 3.8, "change_of_the_vacuum_level_from_the_clean_face's_in_r²SCAN_eV": -0.44}, "lines": [{"line": "Zn 2p3/2", "atom": "Zn1", "which_is": "Zn in HOZn, bonded to O, and to 3 O of the surface", "atoms_like_it_with_itself": 1, "bond_lengths_ang": {"O": [1.94], "surface O": [1.89, 2.01, 2.01]}, "height_over_the_clean_face's_outermost_heavy_atom_ang": -0.2, "binding_energy_eV": {"r²SCAN": 1027.21, "HSE06": 1027.38, "PBEsol": 1027.06}, "shifts": [{"from": "free ZnEt2's Zn bonded to 2 C", "eV": {"r²SCAN": -1.21, "HSE06": -1.03, "PBEsol": -1.3}, "initial-state_part_in_r²SCAN_eV": -0.93, "final-state_part_in_r²SCAN_eV": -0.28}], "in_r²SCAN": {"bader_charge_without_and_with_the_hole_e": [1.36, 1.97], "species'_gain_of_bader_electrons_with_the_hole": 0.35, "correction_for_the_hole's_images_already_included_eV": 2.44}}, {"line": "O 1s", "atom": "O2", "which_is": "O in HOZn, bonded to H and Zn, and to Ga of the surface", "atoms_like_it_with_itself": 1, "bond_lengths_ang": {"H": [0.96], "Zn": [1.94], "surface Ga": [2.05]}, "hydrogen_bonds": ["accepted from O, 2.17 Å from the H"], "height_over_the_clean_face's_outermost_heavy_atom_ang": -0.2, "binding_energy_eV": {"r²SCAN": 537.35, "HSE06": 537.33, "PBEsol": 537.31}, "shifts": [{"from": "the substrate's own line", "eV": {"r²SCAN": 1.61, "HSE06": 1.58, "PBEsol": 1.54}, "initial-state_part_in_r²SCAN_eV": 0.67, "final-state_part_in_r²SCAN_eV": 0.94}, {"from": "free H2O's O bonded to 2 H", "eV": {"r²SCAN": -2.55, "HSE06": -2.57, "PBEsol": -2.59}, "initial-state_part_in_r²SCAN_eV": 0.53, "final-state_part_in_r²SCAN_eV": -3.08}], "in_r²SCAN": {"bader_charge_without_and_with_the_hole_e": [-1.27, -0.8], "species'_gain_of_bader_electrons_with_the_hole": 0.29, "correction_for_the_hole's_images_already_included_eV": 2.47}}, {"line": "O 1s", "atom": "O3", "which_is": "surface O bonded to H and Ga, and to Zn of the species", "atoms_like_it_with_itself": 2, "bond_lengths_ang": {"H": [0.96], "Ga": [1.93], "species Zn": [2.01]}, "height_over_the_clean_face's_outermost_heavy_atom_ang": 0.0, "binding_energy_eV": {"r²SCAN": 537.28, "HSE06": 537.28, "PBEsol": 537.24}, "shifts": [{"from": "the substrate's own line", "eV": {"r²SCAN": 1.54, "HSE06": 1.53, "PBEsol": 1.47}, "initial-state_part_in_r²SCAN_eV": 0.54, "final-state_part_in_r²SCAN_eV": 1.0}], "in_r²SCAN": {"bader_charge_without_and_with_the_hole_e": [-1.26, -0.81], "range_of_the_like_atoms'_initial-state_shifts_from_this_one_eV": [0.0, 0.29], "correction_for_the_hole's_images_already_included_eV": 2.5}}, {"line": "Ga 2p3/2", "atom": "Ga4", "which_is": "surface Ga bonded to 5 O, and to O of the species", "atoms_like_it_with_itself": 1, "bond_lengths_ang": {"O": [1.92, 1.93, 1.98, 1.98, 2.09], "species O": [2.05]}, "height_over_the_clean_face's_outermost_heavy_atom_ang": -1.7, "binding_energy_eV": {"r²SCAN": 1122.57, "HSE06": 1122.74, "PBEsol": 1122.33}, "shifts": [{"from": "the substrate's own line", "eV": {"r²SCAN": 0.08, "HSE06": 0.08, "PBEsol": 0.1}, "initial-state_part_in_r²SCAN_eV": -0.18, "final-state_part_in_r²SCAN_eV": 0.26}], "in_r²SCAN": {"bader_charge_without_and_with_the_hole_e": [2.01, 2.42], "correction_for_the_hole's_images_already_included_eV": 2.32}}, {"line": "O 1s", "atom": "O5", "which_is": "surface O bonded to 2 Ga, and to Zn of the species", "atoms_like_it_with_itself": 1, "bond_lengths_ang": {"Ga": [1.78, 1.87], "species Zn": [1.89]}, "height_over_the_clean_face's_outermost_heavy_atom_ang": -2.0, "binding_energy_eV": {"r²SCAN": 535.27, "HSE06": 535.25, "PBEsol": 535.37}, "shifts": [{"from": "the substrate's own line", "eV": {"r²SCAN": -0.47, "HSE06": -0.5, "PBEsol": -0.4}, "initial-state_part_in_r²SCAN_eV": -0.73, "final-state_part_in_r²SCAN_eV": 0.26}], "in_r²SCAN": {"bader_charge_without_and_with_the_hole_e": [-1.3, -0.77], "correction_for_the_hole's_images_already_included_eV": 2.3}}], "agreement_of_the_functionals": {"shifts_whose_sign_they_agree_on": 5, "shifts_whose_sign_they_disagree_on": 0, "other_shifts_within_0.1_eV_of_zero_in_one_or_more": 1, "their_mean_span": "0.10 eV, or 8% of the shifts' mean size"}, "clean_face's_top_atoms'_binding_energies_in_r²SCAN_eV": ["O bonded to H and Ga, 0.2 Å deep: 536.30", "O bonded to H and Ga, 0.6 Å deep: 536.90", "Ga bonded to 4 O, 1.6 Å deep: 1122.52", "O bonded to H and 2 Ga, 1.7 Å deep: 536.92", "Ga bonded to 5 O, 1.9 Å deep: 1122.60", "Ga bonded to 6 O, 3.2 Å deep: 1122.49", "O bonded to 3 Ga, 1.9 Å deep: 535.66", "O bonded to 4 Ga, 3.3 Å deep: 535.92", "Ga bonded to 4 O, 3.4 Å deep: 1122.70"], "structure": {"about": "In Å, with z along the outward normal. The atoms with lines are numbered, and the rest of the species and the slab's nearest atoms follow.", "cell_ang": [[11.595, 0.0, 0.0], [-2.913, 11.854, 0.0], [0.0, 0.0, 23.0]], "atoms": ["Zn1 0.00 0.00 0.00", "O2 1.51 -1.22 0.00", "O3 -0.13 2.00 0.19", "Ga4 2.93 -1.29 -1.48", "O5 -0.19 0.59 -1.78", "H 1.68 -1.86 0.69", "H -0.01 2.66 0.87", "Ga -0.01 -0.48 -3.19", "Ga -0.17 2.46 -1.69", "O 2.72 -3.19 -1.58", "O 4.49 -1.23 -0.34", "O 4.12 -1.25 -3.07", "O 2.73 0.68 -1.50", "O -1.66 -1.15 -0.02", "O 1.55 -1.42 -3.06", "H 0.38 -2.87 -0.83", "H 4.29 -1.14 0.59", "H 3.28 1.17 -0.83", "H -1.74 -1.93 0.53", "O -1.45 2.60 -3.12", "O -1.62 -1.35 -3.22", "O 1.23 2.65 -3.08", "H 5.35 0.10 -0.87", "O -0.05 0.59 -4.68", "O -3.11 0.57 -1.53", "O 0.00 4.34 -1.59", "H 5.64 -2.53 -1.00", "O -0.03 -3.27 -1.61", "Ga 1.38 -3.45 -2.97", "Ga 2.91 -1.28 -4.58"]}, "run_times": ["the ground state of a slab in VASP, in PBEsol and then r²SCAN and then HSE06, with its answer to a field (170 atoms): 4,967 s on 16 vCPUs (AMD EPYC).", "a core hole of a slab in VASP, in PBEsol and then r²SCAN and then HSE06, 5 runs (170 atoms): 2,113 to 3,344 s each on 16 vCPUs (AMD EPYC, Intel Xeon)."]}